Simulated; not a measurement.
{"formula": "EuPb3", "space_group": "Pm-3m", "property": "magnetic ground state among collinear orders", "method": {"name": "r²SCAN", "program": "dft", "known_error": "On compounds whose moments are Eu's in our tests, it told rightly whether a magnet has a net moment or is an antiferromagnet in 40 of 65, gave a net moment to 25 of the 51 antiferromagnets, and gave moments to all 6 that have no magnetic order. Its competing phases and elements may have used one too. Put on one zero, their energies agreed within 0.13 meV per atom in nine of ten, but about one magnetic run in fifty ended in another state."}, "notes": ["The moments are spins alone, and a site's is that within a sphere whose radius is about 0.4 of its atom's shortest bond.", "The values with spin–orbit coupling rest on a further run, with no atom moved and the spins started along c. All the others leave it out.", "r²SCAN puts Eu's filled 4f levels too high, which narrows the gap of a compound of divalent Eu or closes it, and its volume can be 5% too small.", "r²SCAN can choose the wrong magnetic order in a metal."], "caution": "Some of these results are doubtful; see the notes after them.", "structure": {"cell": {"a": 4.932}, "sites": [["Eu", "1a", 0, 0, 0], ["Pb", "3c", 0, 0.5, 0.5]], "relaxed_in": "r²SCAN", "starting_structure": "a measured one from the Crystallography Open Database"}, "values": {"magnetic_order": "antiferromagnetic", "kind_of_order_is_decided_in_this_method": true, "net_moment_μB_per_formula_unit": 0.0, "site_moments_μB": {"Eu": [6.91, -6.91]}, "with_spin_orbit": {"sizes_of_spin_moments_μB": {"Eu": 6.86}}, "without_it_on_the_same_k_points": {"sizes_of_spin_moments_μB": {"Eu": 6.91}}, "list_of_orders": [{"order": "the ground state's order (spins opposed in 1/3 of the Eu–Eu pairs at 4.93 Å)", "energy_meV_per_magnetic_atom": -20}, {"order": "spins opposed in 2/3 of the Eu–Eu pairs at 4.93 Å", "energy_meV_per_magnetic_atom": -16.6}, {"order": "spins opposed in all of the Eu–Eu pairs at 4.93 Å", "energy_meV_per_magnetic_atom": -8.0}, {"order": "parallel spins", "energy_meV_per_magnetic_atom": 0}]}, "ground_state": {"method": "r²SCAN", "program": "dft", "energy_above_hull_meV_per_atom": 0}, "notes_on_the_results": {"notes": ["By their coarse meshes of k-points, the list's energies can be several meV off.", "Learned potentials relaxed some other structures of this formula and put them higher, and DFT didn't calculate them, so one may still be lower.", "Spins are opposed in 1/3 of the Eu–Eu pairs at 4.93 Å and in 2/3 at 6.97 Å. The spins form alternating (100) layers, 4.9 Å apart.", "This is the lowest state found from four collinear starts. The list's distances and energies, per Eu, are from rougher runs with fewer k-points, on the structure relaxed from parallel spins. With the full k-points, and relaxed only where that promised a gain, this state lies 21 meV per Eu below parallel spins. Relaxing this order promised next to no gain, so its structure is the one to which the parallel start relaxed.", "Spin–orbit coupling takes the ground state's density of states at the Fermi level from 0.27 to 0.40 per eV per atom."]}}